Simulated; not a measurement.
{"formula": "K2EuBe2F8", "space_group": "R-3m", "property": "band gap", "method": {"name": "HSE06, without phonons or spin–orbit coupling", "program": "our DFT code", "known_error": "In our tests on three rock-salt chalcogenides of divalent europium, HSE06's gap was 1 to 1.5 eV narrower than the measured one, and we have no test on its other compounds."}, "notes": ["With divalent europium this gap depends on the code: VASP's is usually about 0.3 eV narrower than our DFT code's.", "HSE06 with spin–orbit coupling isn't set up here for magnets.", "Coordinates of k are in the reciprocal axes of the conventional cell.", "The remaining notes are on the crystal's structure and ground state.", "r²SCAN can make the volume of a compound of divalent Eu 5% too small.", "r²SCAN puts europium's filled 4f states too high, so the real gap may be much wider than r²SCAN's.", "r²SCAN can choose the wrong magnetic order, or give one to a crystal that really has none."], "caution": "The crystal's structure or ground state is in some doubt; see the notes after the results.", "structure": {"cell": {"a": 5.371, "c": 20.471}, "sites": [["K", "6c", 0, 0, 0.2018], ["Eu", "3a", 0, 0, 0], ["Be", "6c", 0, 0, 0.4027], ["F", "6c", 0, 0, 0.3274], ["F", "18h", 0.1575, 0.8425, 0.5726]], "relaxed_in": "r²SCAN", "starting_structure": "a calculated one from the Open Quantum Materials Database"}, "values": {"band_gap_eV": 3.79, "gap_type": "direct", "valence_top_at": "Γ", "conduction_bottom_at": "Γ", "least_direct_gap_eV": 3.79, "band_gap_with_spin_orbit_eV": null}, "ground_state": {"method": "r²SCAN", "program": "our DFT code", "energy_above_hull_meV_per_atom": 0, "band_gap_eV": 1.41, "magnetic_order": "ferromagnetic", "kind_of_order_is_decided_in_this_method": false}, "notes_on_the_results": {"notes": ["Both edges belong to the majority spin.", "The valence bands are as high at the zone-boundary point k = (0.5, 0, 0.5), to within 0.01 eV.", "The remaining notes are on the crystal's structure and ground state.", "The magnetic order is undecided, since the lowest states are too close to rank with confidence.", "The gap depends on the order: in r²SCAN and on the same k-points, another state, with opposed spins and no net moment, has a gap that is 0.12 eV wider."]}, "run_times": {"this_property": ["Our DFT code, HSE06 single point with band energies (13 atoms, 49 k-points, bands at 3 k-points, spin-polarised): 31 s on 16 vCPUs (Intel Xeon)."]}}